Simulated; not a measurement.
{"formula": "FeF6", "space_group": "C2/c", "property": "electric field gradients and quadrupole couplings", "method": {"name": "r²SCAN+U+rVV10 (U = 2.5 eV on Fe)", "program": "dft", "known_error": "In our tests on 74 crystals, none a known magnet or with a U, 83 quadrupole couplings lay typically 10% from the measured ones, but small ones can be far off, and in four salts with nearly degenerate d orbitals Fe's Mössbauer splittings were mostly 1.6 to 3 times too large."}, "notes": ["The gradients are for atoms at rest. Vzz is the tensor's principal value of largest size. A site's number counts its element's sites in the structure's order.", "The gradients are those of the magnetic state, whose order, uneven filling of the orbitals or slight distortion can give a site a gradient or an asymmetry that the structure's symmetry forbids. Where it makes a site's atoms differ, the largest is given.", "The remaining notes are on the crystal's structure and ground state.", "In our tests on five chlorides and bromides, the gap in r²SCAN with a U was up to 1.5 eV too narrow. We have tested no fluoride, whose gap may be several eV too narrow.", "r²SCAN+U+rVV10 can choose the wrong magnetic order, or give one to a crystal that really has none."], "caution": "The crystal's structure or ground state is in some doubt; see the notes after the results.", "structure": {"cell": {"a": 2.997, "b": 9.318, "c": 13.974, "beta": 102.87}, "sites": [["Fe", "4c", 0.25, 0.25, 0], ["F", "8f", 0.0478, 0.0457, 0.7033], ["F", "8f", 0.2382, 0.372, 0.4635], ["F", "8f", 0.1286, 0.3248, 0.8855]], "relaxed_in": "r²SCAN+U+rVV10 (U = 2.5 eV on Fe)", "starting_structure": "a calculated one from the Materials Project"}, "values": {"sites": {"Fe": {"Vzz_1e21_V_per_m2": -5.95, "asymmetry": 0.44}, "F1": {"Vzz_1e21_V_per_m2": 62.6, "asymmetry": 0.0, "Vzz_axis": "towards a neighbouring F"}, "F2": {"Vzz_1e21_V_per_m2": -12.3, "asymmetry": 0.69, "Vzz_axis": "at 90° to its shortest bond (to Fe)"}, "F3": {"Vzz_1e21_V_per_m2": 17.5, "asymmetry": 0.09, "Vzz_axis": "towards a neighbouring Fe"}}}, "ground_state": {"method": "r²SCAN+U+rVV10", "program": "dft", "energy_above_hull_meV_per_atom": 59, "magnetic_order": "ferromagnetic", "kind_of_order_is_decided_in_this_method": false}, "notes_on_the_results": {"notes": ["By Löwdin's projections, F1's p orbital along the axis of Vzz holds 1.04 electrons, and the two across it 1.99 each on average; F2's p orbital along the axis of Vzz holds 1.96 electrons, and the two across it 1.81 each on average; F3's p orbital along the axis of Vzz holds 1.64 electrons, and the two across it 1.90 each on average. These counts move charge from anions to cations, so they compare only between sites with like neighbours, and to about 0.03 electron. In our tests such counts followed large changes of a gradient, but not always those of about 10%.", "The remaining notes are on the crystal's structure and ground state.", "The magnetic order is undecided, since the lowest states are too close to rank with confidence.", "The electrons with a U may settle in several states, and this is the lowest that a search found in this cell."]}, "run_times": {"this_property": ["r²SCAN+U+rVV10 single point with electric field gradients (14 atoms, 216 k-points, spin-polarised): 27 s on 16 vCPUs (AMD EPYC).", "r²SCAN+U+rVV10 single point (14 atoms, 216 k-points, spin-polarised): 32 s on 16 vCPUs (AMD EPYC).", "Together these used 16 vCPU-minutes."]}}